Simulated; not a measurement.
{"formula": "LiAc2SbO6", "space_group": "C2/m", "property": "orbital make-up of the electronic states", "method": {"name": "r²SCAN, with Löwdin's projections of the states", "program": "our DFT code", "known_error": "In our tests on 61 crystals, our DFT code and VASP agreed within 0.05 eV on a centre and 1 point on a share nine times in ten, but another choice of orbitals often changes a share by 10 to 60% of itself, and typically moves a centre by 0.1 eV, or by 0.3 for an early metal's d and 0.7 for a metal's p."}, "notes": ["Our DFT code projects the states on free atoms' orbitals, made orthogonal by Löwdin's method, and our own script averages over energy, so counts and shares are approximate.", "A shell's centre is the mean energy of the middle 80% of its filled states, over all its element's atoms, and its marks are the means around their 10% and 90% points. Its count includes its share of the bonds, so a formally empty shell has one too.", "What a shell has below the lowest energy that is counted, as in the 2s bands of N, O and F, is left out, so its count can be short.", "Energies are from the valence-band top, and states are counted down to −12 eV, or −17 for Sb 5s. A shell may have gaps between its marks, so its centre is a mean and needn't be a level. Weight in a distant band can pull a mark far out, and the centre too.", "The shares of the highest filled and the lowest empty state are means over any states that are degenerate with them. Those within 0.3 eV can differ, since a flatter band nearby can outweigh that state.", "The d shell of Ac is wide enough to take in part of the neighbours' states, so its weight in the filled states can be too high.", "The f shell of Ac is empty in the free atom, so its count is mixed in from other states, and its weight in the filled states depends much on the projection.", "r²SCAN puts the empty f levels of Ac too low, so their share of the lowest empty states can be too high.", "These states are calculated without spin–orbit coupling, which would split Sb 5p.", "The remaining notes are on the crystal's structure and ground state.", "The gap in r²SCAN is typically 20 to 30% too narrow, by our tests."], "caution": "Some of these results are doubtful; see the notes after them.", "values": {"filled_shells": {"Ac 6d": {"electrons_per_atom": 1.1, "centre_eV": -2.2, "lower_mark_eV": -4.2, "upper_mark_eV": -0.9}, "Ac 5f": {"electrons_per_atom": 0.4, "centre_eV": -1.91, "lower_mark_eV": -5.0, "upper_mark_eV": -0.6}, "Sb 5s": {"electrons_per_atom": 0.6, "centre_eV": -7.18, "lower_mark_eV": -7.9, "upper_mark_eV": -6.6}, "Sb 5p": {"electrons_per_atom": 1.0, "centre_eV": -4.04, "lower_mark_eV": -4.5, "upper_mark_eV": -3.1}, "O 2p": {"electrons_per_atom": 4.9, "centre_eV": -1.72, "lower_mark_eV": -4.2, "upper_mark_eV": -0.5}}, "shares_within_0.3_eV_of_the_valence_band_top_percent": {"O 2p": 94, "Ac 6d": 2, "Ac 5f": 1, "the rest": 3}, "shares_within_0.3_eV_of_the_conduction_band_bottom_percent": {"Sb 5s": 22, "O 2p": 21, "Ac 6d": 13, "Ac 5f": 3, "the rest": 41}, "shares_of_the_highest_filled_state_percent": {"O 2p": 95, "Ac 6d": 1, "the rest": 4}, "shares_of_the_lowest_empty_state_percent": {"Sb 5s": 23, "O 2p": 20, "Ac 6d": 5, "Ac 5f": 2, "the rest": 50}}, "structure": {"cell": {"a": 9.915, "b": 5.685, "c": 5.768, "beta": 125.45}, "sites": [["Li", "2a", 0, 0, 0], ["Ac", "4i", 0.2505, 0, 0.7455], ["Sb", "2d", 0, 0.5, 0.5], ["O", "4i", 0.2597, 0, 0.1909], ["O", "8j", 0.0373, 0.256, 0.2975]], "relaxed_in": "r²SCAN", "starting_structure": "a calculated one from the Alexandria database"}, "ground_state": {"method": "r²SCAN", "program": "our DFT code", "energy_above_hull_meV_per_atom": 0, "magnetic_order": "none"}, "notes_on_the_results": {"notes": ["The rest of the states lies in shells that aren't named, such as most elements' outer s, or in no orbital, as between the atoms. At the conduction-band bottom it is so large that the named shells are a poor description. Most metals' empty p shells aren't projected on, so their neighbours' counts and shares take in part of that weight."]}, "run_times": {"this_property": ["Our DFT code, r²SCAN single point with density of states (10 atoms, 6×6×6 k-mesh, 14×14×14 k-mesh for the density of states): 54 s on 16 vCPUs (Intel Xeon)."]}}